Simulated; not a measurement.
{"formula": "SrSnVO5", "space_group": "C2/c", "property": "refractive index and optical absorption", "method": {"name": "r²SCAN+U by independent particles, moved to HSE06's gap, without excitons, local fields, phonons or spin–orbit coupling", "program": "dft", "known_error": "We have no test on magnets, and in our tests on 54 other crystals with direct gaps over 1.2 eV, it missed the refractive index measured below the gap by 3% on average."}, "notes": ["The onsets share the error of HSE06's gap. In our tests on seven magnetic oxides of Ti or V, HSE06's gap was 0.9 to 2.2 eV wider than the measured one.", "Coordinates of k are in the reciprocal axes of the conventional cell.", "The remaining notes are on the crystal's structure and ground state.", "r²SCAN+U can choose the wrong magnetic order, or give one to a crystal that really has none.", "A U can give moments to a compound with one d electron that really has none, as it does the metal SrVO₃, and VO₂, whose ions really pair."], "caution": "Some of these results are doubtful; see the notes after them.", "values": {"refractive_index_at_long_wavelengths": 1.92, "electronic_permittivity": 3.69, "refractive_index_at_589_nm": 1.97, "refractive_index_at_589_nm_by_polarisation": {"at 34° from a": 1.92, "at 56° from c": 1.96, "along b": 2.03}, "birefringence_at_long_wavelengths": 0.099, "birefringence_at_589_nm": 0.111, "abbe_number": 19, "onset_of_direct_absorption_at_1_per_μm_eV": 2.86, "onset_above_band_gap_eV": 0.08, "onset_of_direct_absorption_at_10_per_μm_eV": 3.59, "direct_absorption_at_589_nm_per_μm": 0, "efficiency_of_an_ideal_solar_cell_0.5_μm_thick_by_direct_absorption_percent": 4.5}, "structure": {"cell": {"a": 6.817, "b": 9.485, "c": 7.347, "beta": 111.8}, "sites": [["Sr", "4e", 0, 0.332, 0.25], ["Sn", "4a", 0, 0, 0], ["V", "4e", 0, 0.6808, 0.25], ["O", "4e", 0, 0.0769, 0.25], ["O", "8f", 0.1003, 0.2029, 0.6107], ["O", "8f", 0.1787, 0.4372, 0.9215]], "relaxed_in": "r²SCAN+U (U = 1 eV on V)", "starting_structure": "a calculated one from the Alexandria database"}, "ground_state": {"method": "r²SCAN+U", "program": "dft", "energy_above_hull_meV_per_atom": 54, "magnetic_order": "antiferromagnetic"}, "notes_on_the_results": {"notes": ["Every transition is moved up by 1.64 eV, which makes the least direct gap 2.86 eV, as in HSE06. The band gap in HSE06 is 2.77 eV, and without phonons nothing is absorbed between the two.", "The transition across r²SCAN+U's least direct gap, at the zone-boundary point k = (0, 0, 0.5), is weak: its Kane energy 2|p|²/m is 0.02 eV, as a mean over polarisations. No transition at that point up to 3.0 eV higher has a mean Kane energy of 1 eV.", "Some polarisation reaches 1 per μm at 2.86 eV, but from 3.26 to 3.48 eV none does, and only at 3.55 eV do they all. The first polarisation lies along b and the last along c, 90° apart. In between, the strongest absorption falls back to 0.01 per μm, at 3.43 eV.", "Up to 10 eV, the mean ε₂, smoothed, has peaks of 0.35 at 3.0 eV, 1.1 at 3.7 eV, 0.38 at 4.5 eV and 5.0 at 7.9 eV.", "Sunlight (AM1.5G) offers 3.3 mA/cm² above the band gap of 2.77 eV, of which a film 500 nm thick on a mirror, with no reflection at its front, absorbs 2.0 by direct transitions. With only the radiative loss of a perfect absorber with that gap, a film's efficiency would be 4.5%. That is as uncertain as the absorption near the edge.", "The shift exceeds the gap that it corrects, so the strength of the absorption near the edge is uncertain. Where that absorption is strong, the index is uncertain too, even at long wavelengths. In a magnet one shift for all transitions is crude, and those within an ion's own shell, which colour many such crystals, are missing.", "A weaker band lies below the main absorption, and the onset at 1 per μm may be either's."]}, "run_times": {"this_property": ["HSE06 single point with band energies (16 atoms, 45 k-points, bands at 7 k-points, spin-polarised): 1.9 min on 16 vCPUs (AMD EPYC).", "r²SCAN+U single point with independent-particle optics, 2 runs (16 atoms, 175 k-points, spin-polarised): 1.8 min (1 k-point for the optics, 41 empty bands) and 16 min (68 empty bands) on 16 vCPUs (AMD EPYC).", "Together these used 5.1 vCPU-hours."]}}